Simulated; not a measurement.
{"formula": "LaCo2", "space_group": "P6/mmm", "property": "orbital make-up of the electronic states", "method": {"name": "r²SCAN, with Löwdin's projections of the states", "program": "our DFT code", "known_error": "In our tests on 61 crystals, our DFT code and VASP agreed within 0.05 eV on a centre and 1 point on a share nine times in ten, but another choice of orbitals often changes a share by 10 to 60% of itself, and typically moves a centre by 0.1 eV, or by 0.3 for an early metal's d and 0.7 for a metal's p."}, "notes": ["Our DFT code projects the states on free atoms' orbitals, made orthogonal by Löwdin's method, and our own script averages over energy, so counts and shares are approximate.", "A shell's centre is the mean energy of the middle 80% of its filled states, over all its element's atoms, and its marks are the means around their 10% and 90% points. Its count includes its share of the bonds, so a formally empty shell has one too.", "Energies are from the Fermi level, and states are counted down to −12 eV, or −17 for La 5d. A shell may have gaps between its marks, so its centre is a mean and needn't be a level. Weight in a distant band can pull a mark far out, and the centre too.", "Densities of states are of both spins, and are converged to about 5%, except beside narrow peaks and in dips. Those at the Fermi level are averaged over about 0.1 eV, so beside a steep edge they take in its tail.", "The rest of the states lies in shells that aren't named, such as most elements' outer s, or in no orbital, as between the atoms. Most metals' empty p shells aren't projected on, so their neighbours' counts and shares take in part of that weight.", "The d shell of La is wide enough to take in part of the neighbours' states, so its weight in the filled states and at the Fermi level can be too high.", "The f shell of La is empty in the free atom, so its count is mixed in from other states, and its weight in the filled states and at the Fermi level depends much on the projection.", "The remaining notes are on the crystal's structure and ground state.", "r²SCAN puts the magnetic metals Cr, Fe and Co too low in energy beside many of their compounds, so one that has been made can seem unstable, most of all where that element is among its competing phases.", "r²SCAN can give a metal moments that are too large, or that the real one lacks, and can choose the wrong order."], "structure": {"cell": {"a": 3.971, "c": 4.34}, "sites": [["La", "1a", 0, 0, 0], ["Co", "2d", "1/3", "2/3", 0.5]], "relaxed_in": "r²SCAN", "starting_structure": "a calculated one from the Alexandria database"}, "values": {"filled_shells": {"La 5d": {"electrons_per_atom": 2.3, "centre_eV": -2.22, "lower_mark_eV": -4.2, "upper_mark_eV": -0.8}, "La 4f": {"electrons_per_atom": 0.2, "centre_eV": -1.64, "lower_mark_eV": -3.3, "upper_mark_eV": -0.6}, "Co 3d": {"electrons_per_atom": 7.8, "centre_eV": -2.32, "lower_mark_eV": -3.8, "upper_mark_eV": -1.0}}, "states_at_the_fermi_level_per_eV_per_atom": 0.28, "mean_states_per_eV_per_atom_in_ranges_from_the_fermi_level": {"−1.5 to 0 eV": 1.19, "−0.3 to 0 eV": 0.33, "0 to 0.3 eV": 0.44, "0 to 1.5 eV": 1.05}, "shares_at_the_fermi_level_percent": {"Co 3d": 58, "La 5d": 23, "La 4f": 3, "the rest": 17}, "states_at_the_fermi_level_per_eV_per_atom_of_its_element": {"La 5d": 0.19, "La 4f": 0.024, "Co 3d": 0.24}}, "ground_state": {"method": "r²SCAN", "program": "our DFT code", "energy_above_hull_meV_per_atom": 52, "magnetic_order": "antiferromagnetic"}, "notes_on_the_results": {"notes": ["Within 1.5 eV of the Fermi level the density of states, per eV and atom and averaged over about 0.1 eV, is highest (3.22) at the lower end of that range. Within 1.5 eV of the Fermi level it is lowest (0.26) at +0.05 eV."]}, "run_times": {"this_property": ["Our DFT code, r²SCAN single point with density of states (6 atoms, 400 k-points, 2,888-point k-mesh for the density of states, spin-polarised): 22 s on 16 vCPUs (AMD EPYC)."]}}